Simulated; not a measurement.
{"title": "In(CH₃)₃(g) + H* → In(CH₃)₂* + CH₄(g), at a surface P atom on H-covered In₀.₅Ga₀.₅P(001)-2×2", "sort": "exchange with a surface group", "process": "epitaxy on In₀.₅Ga₀.₅P from the vapour, or its doping, pretreatment or contamination", "equation": "In(CH₃)₃(g) + H* → In(CH₃)₂* + CH₄(g)", "surface": "H-covered In₀.₅Ga₀.₅P(001)-2×2: rows of P dimers. One atom of each dimer bears H. The site is a surface P atom. In the equation, * marks a group on the surface.", "molecules": ["trimethylindium"], "series": [{"series": "exchange with a surface group, as the crystal changes (reaction: In(CH₃)₃(g) + H* → In(CH₃)₂* + CH₄(g); face: (001)-2×2; cover of the other sites: H; at a surface P atom)", "what_changes": "the crystal", "here": "In₀.₅Ga₀.₅P"}, {"series": "exchange with a surface group, as the reaction changes (crystal: In₀.₅Ga₀.₅P; face: (001)-2×2; cover of the other sites: H; at a surface P atom)", "what_changes": "the reaction", "here": "In(CH₃)₃(g) + H* → In(CH₃)₂* + CH₄(g)"}], "method": {"slab": "The slab has 7 atomic layers, and was built at the weighted mean of the r²SCAN+rVV10 lattice constants of GaP and InP. Its atoms are in one fixed random arrangement, apart from the site's, and other arrangements would give other values. Its lowest two layers are held, as is the underside's ending of H on three dangling bonds in four. The top's reconstruction and cover were chosen, and weren't tested against others. For this record DFT relaxed all but the 28 held atoms of the slab's 72 (Ga₁₂In₁₂P₃₂H₁₆), in a periodic cell of 11.32 by 11.32 Å at 90° (1.28 nm²) that is 27.5 Å high.", "dft": "Plane-wave PAW DFT in our DFT code, with a cutoff of 510 eV (around which the plane waves fade out), a 2×2 mesh of k-points shifted from Γ by 0.5 and 0.5 of a step, Gaussian smearing of 0.02 eV and a dipole correction. Each gas is one molecule in a box, at the same cutoff. Structures were converged on r²SCAN+rVV10's own forces, to 0.03 eV/Å unless a doubt says otherwise, by our optimiser, in which a learned potential only chooses the next point. Each energy is then a single point with a search for lower electronic states, magnetic ones included. The values in HSE06-D3(BJ), rev-vdW-DF2, RPBE and ωB97M-V are such single points on r²SCAN+rVV10's structures, and not those methods' own minima or saddles. RPBE has no dispersion term, so can put a state that dispersion binds, as it does a large adsorbed molecule, far too high.", "search": "Paths were searched with the potential PET-MAD (PET-MAD-S 1.6, learned from r²SCAN without spin), with D3(BJ) added. From 1 choice of reacting atoms it relaxed 139 poses with the bonds half made, tried to climb from 19 of them to saddles, and drove the bonds from 10 other starts, and found 12 paths, repeats included. 3 of the lowest paths were then tried in DFT. The record gives one that runs downhill from the gas if there is one, and otherwise the lowest, preferring those without side reactions. Each saddle has a negative curvature in DFT, and was followed down on both sides. A lower path, or another reaction altogether, may exist. Any barrier between the gas and the path's start wasn't searched for in DFT.", "zero_point_terms": "They are harmonic, from the vibrations of 18 atoms at and around the reacting bonds, with all the others held. Each is for r²SCAN+rVV10's own states, and needn't suit a method whose value is between others.", "warnings": "The optimiser's points go through the program's interface for dynamics, which can warn of a trajectory's energy whenever the search jumps to an unrelated structure. A real change of electronic state at a given structure shows against its single point, and is then listed as a doubt."}, "known_errors": ["This sort of step hasn't been checked against measurements. Where 17 of our saddles' energies from the gas were set against experiments, mostly for small molecules on silicon and metals, r²SCAN+rVV10 was off by 0.38 eV on average (70% of their mean size), and too low in 16. On the same structures the error was 0.30 eV (55%) in rev-vdW-DF2, 0.28 eV (51%) in RPBE.", "In 94 random steps of this kind, a second search with two to four times the tries found a path more than 0.1 eV lower, or one with no barrier, in 6, where barriers averaged 1.0 eV. Six slower ones hadn't ended, and neither search can find a mechanism that wasn't among its routes.", "On our structures, mostly of non-metals, VASP's single points repeated 133 of r²SCAN+rVV10's barriers to 0.008 eV on average (1% of their mean size), and 159 reaction energies to 0.012 eV (1%). A finer k-mesh moved such values by under 0.01 eV on average (under 1%), and by 0.17 eV at most.", "Energies are electronic ones, extrapolated to no smearing, with no zero-point, thermal or entropy terms and no spin–orbit coupling. They hold for this slab and coverage, and the slab's size wasn't varied for this case."], "reacting_bonds": {"site_and_mechanism": "the molecule's C atom bonds to the surface group's H atom, and the rest of the molecule stays on the surface", "bonds_to_form": ["C74–H71"], "bonds_to_break": ["In73–C74", "P4–H71"], "pairs_that_the_search_drew_together": ["In73–P4"]}, "outcome": "One saddle was found on the path.", "values": [{"quantity": "barrier", "definition": "The energy of the saddle less that of the path's start.", "eV": {"r²SCAN+rVV10": 0.81, "HSE06-D3(BJ)": 0.86, "rev-vdW-DF2": 0.77, "RPBE": 0.58, "ωB97M-V": 1.12}, "agreement": "The slab's 4 methods with dispersion span 0.35 eV, or 43% of r²SCAN+rVV10's value.", "zero_point_term_to_add_eV": {"r²SCAN+rVV10": -0.06}}, {"quantity": "saddle's energy from the gas", "definition": "The energy of the saddle less that of the reactants apart. It's negative where the saddle lies below the gas's level.", "eV": {"r²SCAN+rVV10": -0.23, "HSE06-D3(BJ)": -0.36, "rev-vdW-DF2": -0.12, "RPBE": 0.63, "ωB97M-V": 0.05}, "agreement": "The slab's 4 methods with dispersion disagree on the sign, and span 0.41 eV, or 178% of r²SCAN+rVV10's value. RPBE, without dispersion, has the opposite sign to r²SCAN+rVV10.", "zero_point_term_to_add_eV": {"r²SCAN+rVV10": -0.03}}, {"quantity": "reverse barrier", "definition": "The energy of the saddle less that of the path's end.", "eV": {"r²SCAN+rVV10": 1.31, "HSE06-D3(BJ)": 1.34, "rev-vdW-DF2": 1.29, "RPBE": 1.3, "ωB97M-V": 1.53}, "agreement": "The slab's 4 methods with dispersion span 0.24 eV, or 18% of r²SCAN+rVV10's value.", "zero_point_term_to_add_eV": {"r²SCAN+rVV10": -0.14}}, {"quantity": "largest rise", "definition": "Each method's own largest rise from one state to a later one, between the reactants and the products, among the states that it calculated. In r²SCAN+rVV10 it's from the path's start to the saddle.", "eV": {"r²SCAN+rVV10": 0.81, "HSE06-D3(BJ)": 0.86, "rev-vdW-DF2": 0.77, "RPBE": 0.63, "ωB97M-V": 1.12}, "agreement": "The slab's 4 methods with dispersion span 0.35 eV, or 43% of r²SCAN+rVV10's value.", "zero_point_term_to_add_eV": {"r²SCAN+rVV10": -0.06}}, {"quantity": "adsorption energy", "definition": "The energy of the path's start less that of the reactants apart. It's negative where the gas binds, before it reacts. Only places near the reacting sites were searched.", "eV": {"r²SCAN+rVV10": -1.04, "HSE06-D3(BJ)": -1.22, "rev-vdW-DF2": -0.89, "RPBE": 0.06, "ωB97M-V": -1.07}, "agreement": "The slab's 4 methods with dispersion agree on the sign, and span 0.33 eV, or 32% of r²SCAN+rVV10's value. RPBE, without dispersion, has the opposite sign to r²SCAN+rVV10.", "zero_point_term_to_add_eV": {"r²SCAN+rVV10": 0.03}}, {"quantity": "reaction energy", "definition": "The energy of the products apart less that of the reactants apart. It's negative where the step releases energy. The surface after was relaxed from this path's end, and may not be in its lowest form.", "eV": {"r²SCAN+rVV10": -1.29, "HSE06-D3(BJ)": -1.46, "rev-vdW-DF2": -1.24, "RPBE": -0.84, "ωB97M-V": -1.22}, "agreement": "The slab's 4 methods with dispersion agree on the sign, and span 0.24 eV, or 19% of r²SCAN+rVV10's value. RPBE, without dispersion, has the same sign as r²SCAN+rVV10.", "zero_point_term_to_add_eV": {"r²SCAN+rVV10": 0.07}}, {"quantity": "reaction energy to the lowest product found", "definition": "The same equation's energy, to the lowest product of a separate search over sites and conformers, which a learned potential proposed and DFT relaxed. No path to that product was calculated. This case's series take this value. In it P4 is bonded to P5, Ga12, In14 and In73; P5 is bonded to P4, Ga13 and Ga16; In73 is bonded to C82, C78, P4 and P1.", "eV": {"r²SCAN+rVV10": -1.88, "HSE06-D3(BJ)": -2.0, "rev-vdW-DF2": -1.75, "RPBE": -1.23, "ωB97M-V": -1.74}, "agreement": "The slab's 4 methods with dispersion agree on the sign, and span 0.26 eV, or 14% of r²SCAN+rVV10's value. RPBE, without dispersion, has the same sign as r²SCAN+rVV10."}, {"quantity": "reaction energy before anything leaves", "definition": "The energy of the path's end less that of the reactants apart.", "eV": {"r²SCAN+rVV10": -1.54, "HSE06-D3(BJ)": -1.7, "rev-vdW-DF2": -1.41, "RPBE": -0.67, "ωB97M-V": -1.47}, "agreement": "The slab's 4 methods with dispersion agree on the sign, and span 0.29 eV, or 19% of r²SCAN+rVV10's value. RPBE, without dispersion, has the same sign as r²SCAN+rVV10.", "zero_point_term_to_add_eV": {"r²SCAN+rVV10": 0.11}}, {"quantity": "desorption energy of what leaves", "definition": "The energy of the products apart less that of the path's end. It includes the surface's relaxation afterwards, and no barrier to it was searched for.", "eV": {"r²SCAN+rVV10": 0.25, "HSE06-D3(BJ)": 0.24, "rev-vdW-DF2": 0.17, "RPBE": -0.17, "ωB97M-V": 0.26}, "agreement": "The slab's 4 methods with dispersion agree on the sign, and span 0.09 eV, or 36% of r²SCAN+rVV10's value. RPBE, without dispersion, has the opposite sign to r²SCAN+rVV10.", "zero_point_term_to_add_eV": {"r²SCAN+rVV10": -0.04}}], "rate_constants": {"about": "log₁₀ of rates in s⁻¹ over one saddle at one site, by harmonic transition-state theory. Each takes its method's energies, and r²SCAN+rVV10's quantum vibrations of the atoms that the zero-point terms cover, with those under 50 cm⁻¹ raised to that. The spread is that of the methods with dispersion. It isn't the whole error, since tunnelling, other paths, anharmonic motion and the other atoms' entropy are left out. None is given where a barrier is too low for the theory, or from a molecule that the method binds by under 3kT. They haven't been checked against measurements, and aren't rates of growth or etching.", "tables": [{"of": "From the gas over the saddle. It's for a free site and an ideal gas at 1 Torr, and holds while adsorbed molecules mostly desorb again. None is given where they would mostly fill the site.", "rates": [{"celsius": 400, "log10_per_second": {"r²SCAN+rVV10": 1.5, "HSE06-D3(BJ)": 2.5, "rev-vdW-DF2": 0.7, "RPBE": -4.9, "ωB97M-V": -0.6}, "spread_in_decades": 3.1}, {"celsius": 550, "log10_per_second": {"r²SCAN+rVV10": 1.3, "HSE06-D3(BJ)": 2.1, "rev-vdW-DF2": 0.6, "RPBE": -4.0, "ωB97M-V": -0.4}, "spread_in_decades": 2.5}, {"celsius": 700, "log10_per_second": {"r²SCAN+rVV10": 1.2, "HSE06-D3(BJ)": 1.8, "rev-vdW-DF2": 0.6, "RPBE": -3.3, "ωB97M-V": -0.3}, "spread_in_decades": 2.1}]}, {"of": "From the path's start over the saddle. The molecule can desorb instead, so this doesn't rank gases by how readily they react.", "rates": [{"celsius": 400, "log10_per_second": {"r²SCAN+rVV10": 6.7, "HSE06-D3(BJ)": 6.3, "rev-vdW-DF2": 7.0, "RPBE": null, "ωB97M-V": 4.4}, "spread_in_decades": 2.6}, {"celsius": 550, "log10_per_second": {"r²SCAN+rVV10": 7.8, "HSE06-D3(BJ)": 7.5, "rev-vdW-DF2": 8.0, "RPBE": null, "ωB97M-V": 5.9}, "spread_in_decades": 2.1}, {"celsius": 700, "log10_per_second": {"r²SCAN+rVV10": 8.5, "HSE06-D3(BJ)": 8.2, "rev-vdW-DF2": 8.7, "RPBE": null, "ωB97M-V": 6.9}, "spread_in_decades": 1.8}]}, {"of": "Backwards from the path's end over the saddle. The molecule can desorb instead, so this doesn't rank gases by how readily they react.", "rates": [{"celsius": 400, "log10_per_second": {"r²SCAN+rVV10": 2.0, "HSE06-D3(BJ)": 1.7, "rev-vdW-DF2": null, "RPBE": null, "ωB97M-V": 0.3}}, {"celsius": 550, "log10_per_second": {"r²SCAN+rVV10": null, "HSE06-D3(BJ)": null, "rev-vdW-DF2": null, "RPBE": null, "ωB97M-V": 2.2}}]}]}, "states": {"about": "All of these are r²SCAN+rVV10's, unless a key names another method. An atom's number is its place in the cell, and a bonded neighbour is any atom within about 1.3 times the sum of the covalent radii, which at a saddle can be a mere contact. Energies count from the surface before the step, with any arriving gas far away. An imaginary wavenumber is from DFT's curvature along a direction that the optimiser's model gave, so its size is a lower limit. Stiff vibrations are the harmonic ones above 1300 cm⁻¹, of the atoms around the reacting bonds alone. Bader's charges are left out where their basins were doubtful, and on a slab with covalent bonds between like atoms, where their signs can mislead. Löwdin's are on another scale, and are too positive by the electrons that their orbitals miss, as their mean shows. A slab's gap and edges are those of the whole thin slab at its k-points, surface states and underside included, so they aren't the material's own. Those points omit Γ, so they can overstate even the slab's gap, and serve only to compare states. Where a molecule has no bound empty level, its LUMO is a state of its box. The dipole is the whole cell's, and is positive where its positive end is on top.", "in_order": [{"state": "the surface before the step", "is": "a minimum", "lengths_Å": {"P4–H71": 1.41}, "stiff_vibrations_per_cm": [2398], "bonded_neighbours_Å": {"P4": "H71 1.41, P5 2.23, Ga12 2.43, In14 2.59", "H71": "P4 1.41"}, "loewdin_charges_e": {"P4": 0.12, "H71": 0.06, "mean of all atoms": 0.03}, "gap_eV": {"r²SCAN+rVV10": 1.76, "HSE06-D3(BJ)": 2.25}, "band_edges_from_the_vacuum_eV": {"r²SCAN+rVV10": {"highest_filled": -5.1, "lowest_empty": -3.34}, "HSE06-D3(BJ)": {"highest_filled": -5.35, "lowest_empty": -3.1}}, "dipole_e_Å": -0.21}, {"state": "the arriving gas", "is": "a molecule of InC₃H₉", "lengths_Å": {"In73–C74": 2.17}, "bonded_neighbours_Å": {"In73": "C82 2.17, C78 2.17, C74 2.17", "C74": "H76 1.09, H77 1.09, H75 1.09, In73 2.17"}, "loewdin_charges_e": {"In73": 1.01, "C74": -0.81, "mean of all atoms": 0.03}, "homo_lumo_gap_eV": {"r²SCAN+rVV10": 4.76, "HSE06-D3(BJ)": 5.4}}, {"state": "the path's start", "is": "a minimum", "energy_eV": -1.04, "lengths_Å": {"C74–H71": 3.22, "In73–C74": 2.18, "P4–H71": 1.41, "In73–P4": 4.21}, "bonded_neighbours_Å": {"P4": "H71 1.41, P5 2.22, Ga12 2.43, In14 2.59", "H71": "P4 1.41", "In73": "C74 2.18, C78 2.19, C82 2.21, P5 2.75", "C74": "H76 1.09, H77 1.09, H75 1.09, In73 2.18"}, "loewdin_charges_e": {"P4": 0.12, "H71": 0.07, "In73": 0.78, "C74": -0.79, "mean of all atoms": 0.03}, "gap_eV": {"r²SCAN+rVV10": 1.77, "HSE06-D3(BJ)": 2.28}, "dipole_e_Å": -0.4, "other_bonds_since_the_reactants": "P5–In73 formed"}, {"state": "the saddle", "is": "a saddle", "energy_eV": -0.23, "lengths_Å": {"C74–H71": 1.54, "In73–C74": 2.36, "P4–H71": 1.64, "In73–P4": 3.54}, "angles_deg": {"In73–C74–H71": 76, "P4–H71–C74": 172}, "imaginary_wavenumber_per_cm": 941, "bonded_neighbours_Å": {"P4": "H71 1.64, P5 2.22, Ga12 2.41, In14 2.57", "H71": "P4 1.64", "In73": "C78 2.17, C82 2.17, C74 2.36, P5 2.66", "C74": "H75 1.09, H76 1.09, H77 1.11, In73 2.36"}, "loewdin_charges_e": {"P4": -0.04, "H71": 0.14, "In73": 0.81, "C74": -0.78, "mean of all atoms": 0.03}, "gap_eV": {"r²SCAN+rVV10": 1.76, "HSE06-D3(BJ)": 2.25}, "dipole_e_Å": -0.21, "other_bonds_since_the_reactants": "P5–In73 formed"}, {"state": "the path's end", "is": "a minimum", "energy_eV": -1.54, "lengths_Å": {"C74–H71": 1.09, "In73–C74": 3.09, "P4–H71": 2.97, "In73–P4": 3.8}, "bonded_neighbours_Å": {"P4": "P5 2.24, Ga12 2.40, In14 2.55", "H71": "C74 1.09", "In73": "C78 2.15, C82 2.16, P5 2.55", "C74": "H76 1.09, H75 1.09, H77 1.09, H71 1.09"}, "loewdin_charges_e": {"P4": -0.21, "H71": 0.2, "In73": 0.84, "C74": -0.64, "mean of all atoms": 0.03}, "gap_eV": {"r²SCAN+rVV10": 1.71, "HSE06-D3(BJ)": 2.19}, "dipole_e_Å": 0.18, "other_bonds_since_the_reactants": "P5–In73 formed"}, {"state": "the surface after the step", "is": "a minimum", "lengths_Å": {"In73–P4": 3.69}, "bonded_neighbours_Å": {"P4": "P5 2.24, Ga12 2.40, In14 2.55", "In73": "C78 2.15, C82 2.16, P5 2.54"}, "loewdin_charges_e": {"P4": -0.2, "In73": 0.86, "mean of all atoms": 0.03}, "gap_eV": {"r²SCAN+rVV10": 1.71, "HSE06-D3(BJ)": 2.19}, "band_edges_from_the_vacuum_eV": {"r²SCAN+rVV10": {"highest_filled": -4.61, "lowest_empty": -2.91}, "HSE06-D3(BJ)": {"highest_filled": -4.86, "lowest_empty": -2.67}}, "dipole_e_Å": 0.1, "other_bonds_since_the_reactants": "P5–In73 formed"}, {"state": "the leaving gas", "is": "a molecule of CH₄", "lengths_Å": {"C74–H71": 1.09}, "bonded_neighbours_Å": {"H71": "C74 1.09", "C74": "H77 1.09, H76 1.09, H75 1.09, H71 1.09"}, "loewdin_charges_e": {"H71": 0.21, "C74": -0.65, "mean of all atoms": 0.04}, "homo_lumo_gap_eV": {"r²SCAN+rVV10": 9.74, "HSE06-D3(BJ)": 10.18}}]}, "structures": {"about": "Positions in Å of the reacting groups and the atoms that hold them, with the vacuum along +z. The slab is periodic in its plane, so two bonded atoms may be printed a cell apart. The minima and saddles are r²SCAN+rVV10's.", "the path's start": "P4 6.33 4.93 15.07; P5 4.82 6.56 15.12; Ga12 5.46 2.96 13.93; In14 8.48 5.99 14.09; H71 6.46 4.61 16.44; In73 3.78 7.13 17.60; C74 4.23 5.29 18.66; H75 4.07 4.42 18.02; H76 5.26 5.28 19.02; H77 3.57 5.18 19.53; C78 4.81 9.03 17.92; H79 4.69 9.67 17.04; H80 4.40 9.56 18.78; H81 5.88 8.88 18.09; C82 1.77 7.45 16.75; H83 1.08 7.90 17.47; H84 1.91 8.14 15.92; H85 1.31 6.53 16.36", "the saddle": "P4 6.34 4.90 15.21; P5 4.85 6.54 15.07; Ga12 5.50 3.02 13.97; In14 8.42 5.94 14.12; H71 6.02 4.85 16.81; In73 4.57 6.65 17.72; C74 5.63 4.61 18.29; H75 5.19 3.65 18.03; H76 6.70 4.50 18.49; H77 5.19 4.89 19.26; C78 5.91 8.23 18.37; H79 5.57 9.19 17.98; H80 5.93 8.29 19.46; H81 6.92 8.03 18.01; C82 2.46 6.43 18.18; H83 2.16 7.10 18.99; H84 1.85 6.65 17.30; H85 2.24 5.40 18.50", "the path's end": "P4 6.38 4.84 15.41; P5 4.90 6.48 15.04; Ga12 5.55 3.09 14.01; In14 8.33 5.87 14.14; H71 4.65 4.65 17.82; In73 4.19 7.26 17.35; C74 4.04 4.49 18.71; H75 3.69 3.46 18.68; H76 4.64 4.66 19.60; H77 3.16 5.14 18.74; C78 5.83 7.73 18.65; H79 5.91 8.82 18.75; H80 5.67 7.30 19.63; H81 6.75 7.34 18.22; C82 2.05 7.55 17.35; H83 1.66 7.99 18.26; H84 1.81 8.20 16.51; H85 1.56 6.58 17.17"}, "run_times": ["relaxations with the learned potential PET-MAD and D3(BJ) (72 atoms): 20 s on 8 vCPUs (AMD EPYC).", "search for the step's paths with the learned potential PET-MAD and D3(BJ), 2 runs (85 atoms): 1,326 to 1,691 s each on 16 vCPUs (AMD EPYC).", "r²SCAN+rVV10 relaxation in our DFT code, with the learned potential PET-MAD choosing the steps, 11 runs (72 to 85 atoms): 34 to 366 s each on 16 vCPUs (AMD EPYC, AMD EPYC 9755, Intel Xeon, Intel Xeon 6975P-C, Intel Xeon Platinum 8488C).", "r²SCAN+rVV10 single point in our DFT code, with a search for lower electronic states, 14 runs (72 to 85 atoms): 65 to 355 s each on 16 vCPUs (AMD EPYC, Intel Xeon).", "r²SCAN+rVV10 relaxation of a molecule in our DFT code, with the learned potential PET-MAD choosing the steps, 2 runs (5 to 13 atoms): 17 to 22 s each on 8 vCPUs (AMD EPYC, Intel Xeon).", "r²SCAN+rVV10 single point of a molecule in our DFT code, with a search for lower electronic states, 2 runs (5 to 13 atoms): 26 s each on 8 vCPUs (AMD EPYC, Intel Xeon).", "r²SCAN+rVV10 search for saddles and their ends in our DFT code, with the learned potential PET-MAD choosing the steps (85 atoms): 1,661 s on 16 vCPUs (AMD EPYC 9755).", "search for the lowest product with the learned potential PET-MAD and D3(BJ), 2 runs (85 atoms): 198 to 248 s each on 16 vCPUs (AMD EPYC).", "rev-vdW-DF2 single point in our DFT code, with a search for lower electronic states, 3 runs (72 to 80 atoms): 47 to 137 s each on 16 vCPUs (AMD EPYC, Intel Xeon).", "RPBE single point in our DFT code, with a search for lower electronic states, 3 runs (72 to 80 atoms): 37 to 122 s each on 16 vCPUs (AMD EPYC, Intel Xeon).", "HSE06-D3(BJ) single point in our DFT code, with a search for lower electronic states, 2 runs (80 atoms): 19 to 20 s each on one H100.", "ωB97M-V single point in our DFT code, with a search for lower electronic states, 2 runs (80 atoms): 49 to 60 s each on one H100.", "rev-vdW-DF2 single point of a molecule in our DFT code, with a search for lower electronic states, 2 runs (5 to 13 atoms): 21 s each on 8 vCPUs (AMD EPYC, Intel Xeon).", "RPBE single point of a molecule in our DFT code, with a search for lower electronic states, 2 runs (5 to 13 atoms): 9 to 12 s each on 8 vCPUs (AMD EPYC, Intel Xeon).", "HSE06-D3(BJ) single point of a molecule in our DFT code, with a search for lower electronic states, 2 runs (5 to 13 atoms): 15 to 28 s each on 8 vCPUs (AMD EPYC, Intel Xeon).", "ωB97M-V single point of a molecule in our DFT code, with a search for lower electronic states, 2 runs (5 to 13 atoms): 46 to 71 s each on 8 vCPUs (AMD EPYC, Intel Xeon).", "HSE06-D3(BJ) single point in our DFT code, with a search for lower electronic states (72 atoms): 24 s on one H200.", "ωB97M-V single point in our DFT code, with a search for lower electronic states (72 atoms): 42 s on one H200.", "rev-vdW-DF2 single points on 4 structures in our DFT code, with a search for lower electronic states (85 atoms): 411 s on 16 vCPUs (Intel Xeon).", "RPBE single points on 4 structures in our DFT code, with a search for lower electronic states (85 atoms): 334 s on 16 vCPUs (Intel Xeon).", "HSE06-D3(BJ) single points on 4 structures in our DFT code, with a search for lower electronic states (85 atoms): 1,764 s on 16 vCPUs (AMD EPYC).", "ωB97M-V single points on 4 structures in our DFT code, with a search for lower electronic states (85 atoms): 5,950 s on 16 vCPUs (AMD EPYC).", "r²SCAN+rVV10 force constants by finite differences in our DFT code, 5 runs (72 to 85 atoms): 246 to 3,038 s each on 16 vCPUs (AMD EPYC, Intel Xeon).", "r²SCAN+rVV10 force constants by finite differences in our DFT code, 2 runs (5 to 13 atoms): 181 to 400 s each on 8 vCPUs (AMD EPYC, Intel Xeon)."]}